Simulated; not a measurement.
{"formula": "Zr6FeGe2", "space_group": "P-62m", "property": "Bader charges", "method": {"name": "r²SCAN, with Bader's analysis of the density", "program": "our DFT code", "known_error": "In our tests on over 100 crystals, our DFT code's and VASP's mean charges of an element differed by 0.01 e in the median, and by about 0.3 e at most, in perchlorates, where our DFT code's match a calculation with all the electrons."}, "notes": ["Sites are numbered by element in the order of the structure's list, and are given only where an element's atoms differ by 0.05 e or more.", "A Bader charge is not an oxidation state: in a salt it's usually smaller, and in an alloy it also counts how the atoms share the space.", "Our own script averages the atoms' charges, and gives any maximum of the density on a bond between two like atoms of a non-metal or metalloid to those atoms.", "Electrons between the atoms, as in an electride, count as an atom's unless the density has a maximum there.", "The remaining notes are on the crystal's structure and ground state.", "r²SCAN puts the magnetic metals Cr, Fe and Co too low in energy beside many of their compounds, so one that has been made can seem unstable, most of all where that element is among its competing phases.", "r²SCAN can give a metal moments that are too large, or that the real one lacks, and can choose the wrong order."], "caution": "The crystal's structure or ground state is in some doubt; see the notes after the results.", "values": {"mean_charges_e": {"Zr": 1.0, "Fe": -2.15, "Ge": -1.94}, "charges_of_unlike_sites_e": {"Zr1": 1.09, "Zr2": 0.92}, "mean_basin_volumes_Å3": {"Zr": 17.5, "Fe": 22.6, "Ge": 26.0}}, "structure": {"cell": {"a": 7.473, "c": 3.71}, "sites": [["Zr", "3f", 0.4111, 0, 0], ["Zr", "3g", 0.7525, 0, 0.5], ["Fe", "1a", 0, 0, 0], ["Ge", "2d", "1/3", "2/3", 0.5]], "relaxed_in": "r²SCAN", "starting_structure": "a calculated one from the Alexandria database"}, "ground_state": {"method": "r²SCAN", "program": "our DFT code", "energy_above_hull_meV_per_atom": 68, "magnetic_order": "ferromagnetic", "kind_of_order_is_decided_in_this_method": false}, "notes_on_the_results": {"notes": ["The remaining notes are on the crystal's structure and ground state.", "The magnetic order is undecided, since the lowest states are too close to rank with confidence."]}, "run_times": {"this_property": ["Our DFT code, r²SCAN single point with Bader charges (9 atoms, 624 k-points, spin-polarised): 2.2 min on 4 vCPUs (AMD EPYC)."]}}